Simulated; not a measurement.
{"material": "amorphous SiO₂/largely crystalline HfO₂ with an oxide layer of 50% Bi and 50% Ge", "family": "dipole layers between amorphous silica and largely crystalline hafnia", "design": {"dopant": "Ge", "codopant": "Bi", "share": 50}, "added_cations_1e14_per_cm2": {"Bi": 3.63, "Ge": 3.63}, "method": "Learned potentials made this structure. NEP89 quenched the two films, and PET-MAD relaxed them, and then, with every mass set to 25 u, melted the middle of the stack at 5000 K, held it at 3200 K for 4.5 ps, cooled it to 1400 K in 9 ps and then to 100 K, and relaxed it. r²SCAN at 500 eV (PAW, Γ point, dipole correction) then relaxed it for up to 12 steps, towards 0.12 eV/Å. Atoms tagged 0 stayed where the potentials put them, and those tagged 2 moved as one body. The undoped stacks' and crystalline oxides' values were calculated beforehand in the DFT code, with the same PAW files. A threshold shift is the vacuum step of a blank, which is the same stack with a layer of HfO₂, less this stack's.", "check_against_measurements": "This method missed its check: for six elements, differences between mean shifts were 0.32 V off, where 0.25 was allowed and predicting no change gives 0.44. That supports a large change's direction, and not its size. The other quantities are unchecked. No measured shift was compared for Bi. No measured shift was compared for Ge.", "limits": "There is no silicon channel, gate metal or fixed charge, and the layer was put at the interface by hand. The potentials have no explicit long-range electrostatics. PET-MAD's energies favour large dipoles more than r²SCAN's do, so it probably exaggerates differences between layers. The slab's free faces can set its gap. The melt's height is fixed by an assumed volume for each oxide, which the added thickness mostly repeats.", "note": "This is one small glass. Its step scatters from glass to glass by 0.6 to 1.2 V, depending on the layer, so only the mean of many is a prediction. A state's shares are as the DFT code divides it among the atoms, and another division would give other shares.", "zero_of_the_shifts": "The blank only adds HfO₂ to HfO₂, which should shift nothing, yet its vacuum step lies 0.26 ± 0.05 V from that of the stack with no layer, for an unknown cause. So the zero of these shifts is unsure by about that much, and those from the blank were mostly more negative than the measured ones.", "threshold_shift_of_all_cells_V": {"mean": -0.493, "standard_error": 0.067, "cells": 128, "mean_from_the_stack_with_no_layer": -0.228}, "r2SCAN": {"vacuum_step_hafnia_less_silica_eV": -0.812, "slab_gap_eV": 2.906, "highest_filled_state_shares": {"O": 0.86, "Si": 0.0, "Hf": 0.06, "Bi": 0.08, "Ge": 0.0}, "lowest_empty_state_shares": {"O": 0.42, "Si": 0.01, "Hf": 0.02, "Bi": 0.5, "Ge": 0.05}, "threshold_shift_V": -0.688, "largest_force_left_eV_per_angstrom": 0.085, "dopants": {"Bi": {"effective_coordination_number": 3.69, "oxygen_bond_angstrom": 2.213, "share_of_its_oxygens_on_Si": 0.4, "share_of_its_oxygens_on_Hf": 0.47}, "Ge": {"effective_coordination_number": 4.17, "oxygen_bond_angstrom": 1.776, "share_of_its_oxygens_on_Si": 0.19, "share_of_its_oxygens_on_Hf": 0.62}}, "Si_O_Si_bridges": 41, "oxygens_on_one_Si": 14, "O_O_bonds": 0}, "structure_from_the_learned_potentials": {"cell_angstrom": [10.5, 10.5, 29.0], "elements": "O Si O O O O Si O O O Si O O O Si O O Si O Si O Si O O O Si O Si Si O Si Si O O O O Si O O O O O Si O O O O O Si Si Si Si O O O O O O O O Si O O Si Si Si O O Si O Si O O Hf O Hf Hf Hf Hf O Hf O Hf Hf O O Hf O Hf O Hf O Hf O O Hf O O O Hf O Hf O O O O O O O O O O Hf O O O O O O O O O O O Hf Hf Hf O Hf O O Hf O O O O Hf O Hf O Hf O O O Bi O Ge O O O O Ge O Bi O O Ge Bi Bi Ge O O O O O O", "tags": "0101000010011010010001010111010000100011110111101101010110111110100100111122112212211212121122221111122122211221212221111222122111121211122221211111111111111111111111", "positions_angstrom": [[2.121, 7.28, 5.06], [6.469, 9.501, 9.519], [10.264, 1.556, 7.795], [4.218, 3.887, 13.641], [2.691, 8.242, 7.549], [8.355, 8.876, 6.614], [4.831, 10.38, 5.943], [0.05, 10.174, 5.834], [7.935, 3.904, 20.267], [6.27, 8.581, 8.182], [0.687, 0.964, 6.571], [2.632, 4.075, 18.298], [1.088, 2.415, 9.975], [10.127, 7.461, 5.431], [0.441, 6.998, 10.812], [0.096, 8.623, 7.847], [5.405, 4.219, 6.21], [5.983, 5.038, 9.8], [1.073, 3.748, 7.4], [0.381, 2.865, 8.554], [3.674, 9.359, 5.365], [8.983, 4.799, 10.14], [3.021, 3.514, 5.536], [6.935, 7.479, 12.119], [0.8, 4.905, 5.076], [6.316, 1.994, 10.723], [8.859, 4.409, 11.696], [5.153, 2.597, 13.439], [0.868, 6.426, 5.643], [5.879, 3.416, 10.036], [1.425, 3.586, 5.824], [3.498, 0.993, 8.166], [4.831, 1.484, 5.469], [4.603, 10.494, 7.536], [8.01, 9.308, 9.942], [6.742, 6.724, 6.452], [9.913, 8.779, 6.384], [4.023, 2.496, 7.768], [3.275, 0.703, 9.704], [1.781, 0.76, 12.026], [8.496, 9.592, 12.507], [9.567, 3.686, 9.117], [6.857, 8.356, 6.696], [5.239, 5.997, 10.941], [0.897, 6.271, 12.198], [10.019, 0.388, 10.581], [7.545, 5.357, 9.648], [1.055, 6.288, 7.262], [3.739, 8.368, 14.225], [5.449, 7.494, 11.557], [1.317, 7.613, 8.152], [7.901, 8.221, 13.189], [0.813, 2.128, 5.421], [8.974, 7.07, 13.435], [2.126, 0.716, 7.314], [4.518, 1.303, 14.255], [3.595, 6.907, 14.863], [6.137, 9.443, 5.7], [7.692, 1.99, 11.5], [1.617, 7.338, 9.729], [4.93, 0.42, 15.562], [10.314, 2.079, 12.518], [0.872, 1.991, 19.751], [5.452, 5.758, 6.823], [9.182, 9.591, 11.02], [3.242, 7.932, 6.032], [4.287, 6.706, 6.216], [5.369, 8.751, 10.498], [4.372, 2.923, 6.225], [5.309, 5.519, 8.43], [0.546, 1.471, 11.21], [4.425, 8.009, 12.722], [4.431, 9.743, 20.29], [8.62, 2.988, 13.079], [2.678, 3.274, 21.919], [4.428, 4.689, 22.405], [4.462, 5.716, 18.509], [1.02, 5.888, 18.538], [4.428, 9.936, 22.418], [6.182, 5.801, 22.125], [7.725, 5.851, 17.721], [9.676, 3.271, 21.923], [0.928, 4.686, 22.405], [2.669, 8.377, 19.788], [6.666, 2.984, 13.782], [2.677, 0.549, 22.122], [6.144, 3.116, 19.718], [4.426, 8.562, 23.89], [9.824, 3.315, 19.68], [7.924, 3.313, 23.878], [6.846, 8.75, 16.46], [1.03, 4.914, 16.54], [9.678, 2.02, 23.507], [2.677, 8.522, 21.935], [4.424, 3.317, 23.876], [0.929, 9.934, 22.418], [8.078, 4.604, 16.189], [9.951, 4.461, 14.121], [4.052, 4.606, 16.387], [2.577, 2.848, 19.92], [8.326, 9.85, 17.349], [7.93, 4.686, 22.408], [0.927, 6.12, 23.936], [2.789, 6.788, 18.245], [4.428, 0.878, 23.935], [6.175, 3.276, 21.921], [6.175, 8.524, 21.935], [0.946, 4.502, 20.212], [7.076, 8.574, 14.493], [0.928, 0.876, 23.937], [0.93, 3.315, 23.876], [6.894, 1.835, 18.425], [2.678, 7.267, 23.514], [5.934, 6.85, 17.057], [7.933, 6.12, 23.939], [9.678, 0.543, 22.127], [6.18, 0.549, 22.125], [2.516, 9.37, 13.898], [9.518, 2.448, 17.786], [7.8, 9.784, 20.365], [0.948, 7.18, 20.046], [9.679, 5.799, 22.121], [9.676, 8.52, 21.934], [4.428, 6.122, 23.934], [6.274, 8.566, 19.853], [7.926, 9.934, 22.42], [6.178, 2.024, 23.506], [6.15, 0.628, 9.782], [8.055, 1.227, 16.956], [5.69, 9.539, 18.102], [4.24, 1.747, 19.402], [2.679, 2.025, 23.504], [1.095, 9.72, 20.354], [2.676, 5.801, 22.12], [1.642, 2.479, 15.812], [9.606, 4.994, 18.352], [9.812, 3.754, 16.167], [7.928, 0.875, 23.94], [9.679, 7.267, 23.514], [0.928, 8.562, 23.89], [6.18, 7.27, 23.516], [4.392, 4.354, 20.186], [7.923, 8.561, 23.892], [9.043, 2.124, 15.166], [5.145, 5.474, 14.816], [0.267, 7.629, 17.646], [4.26, 0.136, 18.513], [9.949, 6.076, 9.971], [10.252, 8.404, 11.13], [8.472, 7.394, 16.405], [2.828, 9.672, 18.29], [10.155, 7.966, 16.063], [4.684, 9.299, 15.253], [1.083, 0.494, 14.501], [0.603, 6.975, 14.959], [7.656, 7.249, 19.225], [10.385, 6.095, 13.638], [3.683, 0.025, 11.593], [9.801, 8.747, 19.641], [2.445, 3.842, 16.509], [6.216, 4.606, 18.365], [4.69, 7.172, 19.82], [6.531, 0.411, 15.799], [10.33, 9.611, 15.477], [5.077, 1.876, 11.89], [4.162, 0.958, 16.855]]}, "structure_after_r2SCAN": {"cell_angstrom": [10.5, 10.5, 29.0], "elements": "O Si O O O O Si O O O Si O O O Si O O Si O Si O Si O O O Si O Si Si O Si Si O O O O Si O O O O O Si O O O O O Si Si Si Si O O O O O O O O Si O O Si Si Si O O Si O Si O O Hf O Hf Hf Hf Hf O Hf O Hf Hf O O Hf O Hf O Hf O Hf O O Hf O O O Hf O Hf O O O O O O O O O O Hf O O O O O O O O O O O Hf Hf Hf O Hf O O Hf O O O O Hf O Hf O Hf O O O Bi O Ge O O O O Ge O Bi O O Ge Bi Bi Ge O O O O O O", "tags": "0101000010011010010001010111010000100011110111101101010110111110100100111122112212211212121122221111122122211221212221111222122111121211122221211111111111111111111111", "positions_angstrom": [[2.121, 7.28, 5.06], [6.553, 9.484, 9.509], [10.264, 1.556, 7.795], [4.339, 3.816, 13.584], [2.691, 8.242, 7.549], [8.355, 8.876, 6.614], [4.831, 10.38, 5.943], [0.05, 10.174, 5.834], [8.283, 3.701, 20.117], [6.27, 8.581, 8.182], [0.687, 0.964, 6.571], [2.936, 3.858, 18.136], [1.163, 2.401, 9.921], [10.127, 7.461, 5.431], [0.52, 6.94, 10.764], [0.096, 8.623, 7.847], [5.405, 4.219, 6.21], [6.027, 5.002, 9.768], [1.073, 3.748, 7.4], [0.381, 2.865, 8.554], [3.674, 9.359, 5.365], [9.008, 4.802, 10.127], [3.021, 3.514, 5.536], [7.128, 7.379, 11.974], [0.8, 4.905, 5.076], [6.41, 1.968, 10.684], [8.893, 4.422, 11.683], [5.288, 2.54, 13.401], [0.868, 6.426, 5.643], [5.956, 3.38, 9.988], [1.425, 3.586, 5.824], [3.498, 0.993, 8.166], [4.831, 1.484, 5.469], [4.603, 10.494, 7.536], [8.107, 9.293, 9.884], [6.742, 6.724, 6.452], [9.913, 8.779, 6.384], [4.023, 2.496, 7.768], [3.324, 0.697, 9.706], [1.894, 0.707, 11.96], [8.606, 9.523, 12.455], [9.575, 3.655, 9.135], [6.857, 8.356, 6.696], [5.313, 5.938, 10.936], [1.049, 6.171, 12.084], [10.152, 0.319, 10.517], [7.58, 5.346, 9.595], [1.055, 6.288, 7.262], [3.917, 8.297, 14.195], [5.604, 7.428, 11.524], [1.317, 7.613, 8.152], [8.065, 8.1, 13.085], [0.813, 2.128, 5.421], [9.167, 6.98, 13.332], [2.126, 0.716, 7.314], [4.721, 1.221, 14.215], [3.767, 6.839, 14.838], [6.137, 9.443, 5.7], [7.799, 1.958, 11.437], [1.686, 7.304, 9.694], [5.192, 0.315, 15.486], [10.415, 2.043, 12.414], [1.206, 1.785, 19.604], [5.452, 5.758, 6.823], [9.288, 9.545, 10.965], [3.242, 7.932, 6.032], [4.287, 6.706, 6.216], [5.488, 8.717, 10.507], [4.372, 2.923, 6.225], [5.309, 5.519, 8.43], [0.662, 1.422, 11.139], [4.623, 7.931, 12.714], [4.784, 9.536, 20.156], [8.749, 2.942, 13.03], [3.033, 3.042, 21.776], [4.783, 4.456, 22.262], [4.79, 5.516, 18.369], [1.333, 5.703, 18.394], [4.783, 9.704, 22.276], [6.537, 5.568, 21.982], [8.036, 5.654, 17.557], [10.032, 3.038, 21.78], [1.283, 4.454, 22.262], [3.021, 8.154, 19.646], [6.801, 2.951, 13.735], [3.033, 0.316, 21.98], [6.477, 2.932, 19.585], [4.782, 8.33, 23.747], [10.165, 3.099, 19.53], [8.279, 3.081, 23.735], [7.123, 8.579, 16.346], [1.363, 4.774, 16.365], [10.034, 1.788, 23.364], [3.032, 8.29, 21.792], [4.779, 3.084, 23.733], [1.284, 9.702, 22.276], [8.385, 4.437, 16.019], [10.183, 4.343, 14.007], [4.363, 4.467, 16.264], [2.905, 2.648, 19.774], [8.611, 9.685, 17.187], [8.285, 4.454, 22.266], [1.282, 5.888, 23.793], [3.11, 6.576, 18.131], [4.784, 0.645, 23.792], [6.53, 3.044, 21.778], [6.53, 8.292, 21.792], [1.276, 4.292, 20.058], [7.194, 8.374, 14.376], [1.284, 0.644, 23.794], [1.286, 3.083, 23.733], [7.203, 1.659, 18.279], [3.033, 7.035, 23.371], [6.223, 6.632, 16.876], [8.288, 5.888, 23.796], [10.033, 0.311, 21.984], [6.535, 0.316, 21.982], [2.722, 9.32, 13.818], [9.843, 2.244, 17.633], [8.147, 9.586, 20.22], [1.267, 6.978, 19.904], [10.034, 5.566, 21.978], [10.031, 8.288, 21.791], [4.783, 5.889, 23.791], [6.621, 8.372, 19.725], [8.282, 9.702, 22.278], [6.533, 1.792, 23.363], [6.215, 0.598, 9.756], [8.348, 1.058, 16.801], [6.015, 9.354, 17.974], [4.584, 1.546, 19.331], [3.034, 1.793, 23.362], [1.455, 9.51, 20.205], [3.032, 5.568, 21.977], [1.901, 2.339, 15.664], [9.933, 4.774, 18.158], [10.132, 3.599, 16.056], [8.283, 0.643, 23.797], [10.035, 7.034, 23.371], [1.283, 8.33, 23.747], [6.535, 7.037, 23.373], [4.725, 4.151, 20.035], [8.278, 8.328, 23.749], [9.291, 1.992, 15.031], [5.345, 5.442, 14.687], [0.585, 7.438, 17.498], [4.597, -0.049, 18.419], [9.989, 6.062, 9.922], [10.35, 8.352, 11.098], [8.751, 7.236, 16.249], [3.188, 9.455, 18.16], [10.426, 7.83, 15.949], [4.88, 9.214, 15.195], [1.248, 0.42, 14.389], [0.84, 6.851, 14.812], [7.969, 7.071, 19.033], [10.565, 5.98, 13.532], [3.807, -0.03, 11.565], [10.157, 8.575, 19.497], [2.761, 3.684, 16.349], [6.553, 4.42, 18.23], [5.032, 6.974, 19.668], [6.8, 0.268, 15.654], [10.587, 9.478, 15.386], [5.188, 1.836, 11.854], [4.486, 0.85, 16.814]]}, "run_times": ["melt and quench of 2 cells with the learned potential PET-MAD, 64 runs (166 atoms): 2,166 to 7,622 s each on 4 vCPUs (AMD EPYC, Intel Xeon).", "r²SCAN relaxation, 128 runs (166 atoms): 136 to 1,329 s each on 16 vCPUs (AMD EPYC, Intel Xeon).", "HSE06 single point, 4 runs (166 atoms): 404 to 640 s each on 16 vCPUs (AMD EPYC, Intel Xeon)."]}